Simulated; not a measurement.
{"formula": "Sr2Pd15Au2", "space_group": "R-3m", "property": "orbital make-up of the electronic states", "method": {"name": "r²SCAN, with Löwdin's projections of the states", "program": "our DFT code", "known_error": "In our tests on 61 crystals, our DFT code and VASP agreed within 0.05 eV on a centre and 1 point on a share nine times in ten, but another choice of orbitals often changes a share by 10 to 60% of itself, and typically moves a centre by 0.1 eV, or by 0.3 for an early metal's d and 0.7 for a metal's p."}, "notes": ["Our DFT code projects the states on free atoms' orbitals, made orthogonal by Löwdin's method, and our own script averages over energy, so counts and shares are approximate.", "A shell's centre is the mean energy of the middle 80% of its filled states, over all its element's atoms, and its marks are the means around their 10% and 90% points. Its count includes its share of the bonds, so a formally empty shell has one too.", "Energies are from the Fermi level, and states are counted down to −12 eV. A shell may have gaps between its marks, so its centre is a mean and needn't be a level. Weight in a distant band can pull a mark far out, and the centre too.", "Densities of states are of both spins, and are converged to about 5%, except beside narrow peaks and in dips. Those at the Fermi level are averaged over about 0.1 eV, so beside a steep edge they take in its tail.", "The rest of the states lies in shells that aren't named, such as most elements' outer s, or in no orbital, as between the atoms. Most metals' empty p shells aren't projected on, so their neighbours' counts and shares take in part of that weight.", "The empty d shell of Sr is projected on for the shares, and not for the counts.", "The d shell of Sr is wide enough to take in part of the neighbours' states, so its weight at the Fermi level can be too high.", "These states are calculated without spin–orbit coupling, which would split Au 5d."], "values": {"filled_shells": {"Pd 4d": {"electrons_per_atom": 9.4, "centre_eV": -2.42, "lower_mark_eV": -4.5, "upper_mark_eV": -0.6}, "Au 5d": {"electrons_per_atom": 9.8, "centre_eV": -3.93, "lower_mark_eV": -5.2, "upper_mark_eV": -1.6}}, "states_at_the_fermi_level_per_eV_per_atom": 1.04, "mean_states_per_eV_per_atom_in_ranges_from_the_fermi_level": {"−1.5 to 0 eV": 1.69, "−0.3 to 0 eV": 1.09, "0 to 0.3 eV": 0.82, "0 to 1.5 eV": 0.38}, "shares_at_the_fermi_level_percent": {"Pd 4d": 88, "Sr 4d": 2, "Au 5d": 2, "the rest": 9}, "states_at_the_fermi_level_per_eV_per_atom_of_its_element": {"Sr 4d": 0.16, "Pd 4d": 1.15, "Au 5d": 0.15}}, "structure": {"cell": {"a": 9.226, "c": 13.493}, "sites": [["Sr", "6c", 0, 0, 0.3417], ["Pd", "9d", 0.5, 0, 0.5], ["Pd", "18f", 0.2994, 0, 0], ["Pd", "18h", 0.1653, 0.8347, 0.4882], ["Au", "6c", 0, 0, 0.1019]], "relaxed_in": "r²SCAN", "starting_structure": "a calculated one from the Alexandria database"}, "ground_state": {"method": "r²SCAN", "program": "our DFT code", "energy_above_hull_meV_per_atom": 37, "magnetic_order": "none"}, "notes_on_the_results": {"notes": ["Within 1.5 eV of the Fermi level the density of states, per eV and atom and averaged over about 0.1 eV, is highest (2.35) at −1.05 eV. Within 1.5 eV of the Fermi level it is lowest (0.22) at +0.55 eV."]}, "run_times": {"this_property": ["Our DFT code, r²SCAN single point with density of states, 2 runs (19 atoms, 5×5×5 k-mesh, 10×10×10 k-mesh for the density of states): 58 to 82 s each on 16 vCPUs (Intel Xeon).", "Of these, the runs added for the analysis of the shells (methods run: r²SCAN) used 15 vCPU-minutes.", "Of these, the runs added for the analysis of the Fermi level (methods run: r²SCAN) used 22 vCPU-minutes.", "A calculation may also rest on runs that weren't added for it."]}}